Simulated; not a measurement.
{"material": "amorphous Hf₉₀Al₁₀ oxide", "family": "amorphous high-κ oxides", "design": {"base": "Hf", "second": "Al", "second_percent": 10, "third": null, "third_percent": 0, "fourth": null, "fourth_percent": 0, "nitrogen": 0}, "nominal_atomic_percent": {"Al": 3.39, "Hf": 30.51, "O": 66.1}, "method": "The learned potential PET-MAD-S 1.6 cooled 6 melts of about 100 atoms (starting temperature 4000 to 4500 K) at 96 to 260 K/ps, with its pressure corrected to DFT's, to 45% of their starting temperature, and then to 300 K in a few ps. r²SCAN+rVV10 then relaxed each glass's atoms and volume at 0 K. Springs kept the hot anions from pairing. So fast a quench leaves more disorder than a real glass has, and the composition may really crystallise or unmix. VASP then calculated the cells in r²SCAN+rVV10 at one k-point, without spin. A cell counts as relaxed if no force is over 0.15 eV/Å. A learned potential proposes how the ions follow a strain or a field, and directions in which it slides are pinned. That can leave one cell's modulus a fifth too high. The moduli are Voigt's averages, an upper bound. Neighbours are counted within 1.32 times the cation's usual distance to its three nearest anions, and their means are over the cations. The mean bond length averages each kind of bond's median. The formation energy is from the elements' crystals and molecules, whose runs had their own cutoff and k-meshes, with no correction. The electrons' responses are plain r²SCAN's. The spectrum is of independent electrons on a finer mesh, with the empty bands raised by HSE06's shift. Tauc's line is fitted where α is 30,000 to 200,000 per cm, and no gap is given where it ends well below the cells' lowest transitions. The index is at 633 nm, from ε∞ in a finite field, with that spectrum's dispersion.", "check_against_measurements": {"summary": "Against measurements on dense films and bulk glasses of oxides and oxynitrides, this method's mean error, and its root-mean-square error in a change, were: density 1% low and 5% (45 cases); Young's modulus 18% low and 21% (29 cases); index 1% high and 3% (34 cases); dielectric constant κ 3% low and 37% (76 cases); Tauc gap 13% low and 23% (31 cases, and 1 with no value). Over amorphous materials of all sorts, they were 1% high and 2% for 50 bond lengths, and 1% high and 13% for 53 coordination numbers. No formation energy or thermal conductivity was compared.", "properties": {"density": {"bar": "met", "least_change_taken_as_resolved": "12%"}, "Young's modulus": {"bar": "missed, with an error in a change of 21% (23% among films), against a bar of 11% and 64% for predicting no change", "least_change_taken_as_resolved": "26%"}, "refractive index": {"bar": "missed, with an error in a change of 4.1% among films, against a bar of 3.5% and 19% for predicting no change", "least_change_taken_as_resolved": "7%"}, "dielectric constant κ": {"bar": "missed, with an error in a change of 37% (45% among films), against a bar of 15% and 90% for predicting no change", "least_change_taken_as_resolved": "57%"}, "Tauc gap": {"bar": "missed, with an error in a change of 23%, against a bar of 9% and 39% for predicting no change", "least_change_taken_as_resolved": "26%"}, "mean bond length": {"bar": "missed, with an error in a change of 2.7% among films, against a bar of 2% and 22% for predicting no change", "least_change_taken_as_resolved": "4%"}, "mean coordination number": {"bar": "missed, with an error in a change of 13% (15% among films), against a bar of 10% and 69% for predicting no change", "least_change_taken_as_resolved": "17%"}}}, "density_g_per_cm3": {"mean": 8.974, "standard_error": 0.143, "cells": 6}, "youngs_modulus_gpa": {"mean": 148.58, "standard_error": 8.642, "cells": 6}, "refractive_index": {"mean": 2.059, "standard_error": 0.022, "cells": 4}, "static_dielectric_constant": {"mean": 17.763, "standard_error": 1.014, "cells": 4}, "tauc_gap_ev": {"mean": 5.452, "standard_error": 0.056, "cells": 4}, "mean_coordination": {"mean": 6.261, "standard_error": 0.1, "cells": 6}, "mean_bond_length_angstrom": {"mean": 2.085, "standard_error": 0.005, "cells": 6}, "formation_energy_ev_per_atom": {"mean": -3.683, "standard_error": 0.009, "cells": 6}, "reuss_lower_bound_on_youngs_modulus_gpa": 135.217, "neighbours": {"Al": {"O": {"number": 4.7, "median_distance_angstrom": 1.811}}, "Hf": {"O": {"number": 6.432, "median_distance_angstrom": 2.107}}, "O": {"Al": {"number": 0.237, "median_distance_angstrom": 1.811}, "Hf": {"number": 2.972, "median_distance_angstrom": 2.107}}}, "spectrum": {"note": "Near and below the gap it includes the defect states that so fast a quench leaves.", "photon_energy_ev": [4.5, 5.0, 5.5, 6.0, 6.5, 7.0, 7.5, 8.0, 8.5], "epsilon_2": [0.0, 0.0, 0.037, 0.359, 1.136, 2.455, 3.852, 4.85, 5.211]}, "notes_on_the_results": {"remarks": ["1 of the 6 melts showed Bragg peaks at first, and ended amorphous only when cooled again, faster.", "HSE06's highest filled and lowest empty levels at Γ, which may be a defect's, lie 5.45, 5.31, 5.29, 5.37 eV apart in the cells. It puts the six levels on each side of the gap 1.12 eV further apart, on average, than r²SCAN does.", "Tauc's line is fitted to the cells' mean r²SCAN spectrum of independent electrons, raised by that much, where α is 30,000 to 200,000 cm⁻¹. α first reaches 10,000 cm⁻¹ at 5.65 eV and 100,000 cm⁻¹ at 6.35 eV.", "The cells' own indices are 2.043, 2.061, 2.014, 2.118, and those cells' mean density is 8.983 g/cm³."]}, "run_times": ["melt and quench on the learned potential PET-MAD-S 1.6, 4 runs (98 to 103 atoms): 4,398 to 9,677 s each on 4 vCPUs (AMD EPYC, Intel Xeon).", "r²SCAN+rVV10 relaxation in VASP, 6 runs (98 to 103 atoms): 314 to 694 s each on 16 vCPUs (AMD EPYC, Intel Xeon).", "r²SCAN response to a field in VASP, 4 runs (98 to 100 atoms): 791 to 1,799 s each on 16 vCPUs (AMD EPYC, Intel Xeon).", "r²SCAN+rVV10 force constants in VASP, 4 runs (98 to 100 atoms): 533 to 1,133 s each on 16 vCPUs (AMD EPYC, Intel Xeon).", "r²SCAN+rVV10 elastic constants in VASP, 6 runs (98 to 103 atoms): 902 to 1,837 s each on 16 vCPUs (AMD EPYC).", "HSE06 levels in VASP, 4 runs (98 to 100 atoms): 159 to 302 s each on 16 vCPUs (AMD EPYC, Intel Xeon).", "r²SCAN optical spectrum in VASP, 4 runs (98 to 100 atoms): 512 to 559 s each on 16 vCPUs (AMD EPYC, Intel Xeon).", "melt and quench on the learned potential PET-MAD-S 1.6 (with VASP's single points, to correct its pressure), 2 runs (98 to 100 atoms): 6,130 to 6,383 s each on 4 vCPUs (AMD EPYC)."]}